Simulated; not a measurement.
{"formula": "Ni6InBi", "space_group": "P4/mmm", "property": "optical response and colour of a metal", "method": {"name": "r²SCAN", "program": "dft", "known_error": "In our tests on 21 metals, its reflectance near 633 nm missed the measured one by 4 percentage points in the median, but by 19 to 28 in copper, TiN and AuAl₂, and in an earlier test by 38 in VN."}, "notes": ["The spectrum is that of independent particles, without local fields or spin–orbit coupling. The free electrons' damping isn't calculated, but taken as 0.1 eV. The transitions between bands are smeared by 0.1 eV, and their lifetimes, which would smooth peaks and dips, are left out.", "A reflectance is a flat surface's at normal incidence, and the colour is that of its mirror reflection in daylight. They and ε are means over polarisations. The film is free-standing and has that mean ε, and the sunlight is AM1.5G. The sphere is far smaller than the wavelength, and a value for a range is a mean over photon energy.", "These are the figures of the magnetic order that is given, and can change much with that order. The plasma energy and colour can be far off if the moments are false.", "The lowest plasmon is taken as the first energy at which ε₁ rises through zero with an ε₂ under 2, or under 5 if that zero is sharp. The strongest peak of energy loss can lie far higher. Over 8 eV ε₁ often grazes zero, so the plasmon can be many eV wide, and another zero could have counted. Its energy hasn't been tested against measurement."], "caution": "The crystal's structure or ground state is in some doubt; see the notes after the results.", "values": {"unscreened_plasma_energy_of_free_electrons_eV": 2.16, "least_unscreened_plasma_energy_over_polarisations_eV": 2.06, "polarisation_of_plasmon_and_onset": "none, as they are those of the mean ε", "lowest_plasmon_eV": 15.8, "interband_onset_eV": null, "reflectance_percent": {"450 nm": 50, "550 nm": 61, "633 nm": 69, "650 nm": 70}, "permittivity_at_633_nm": {"ε1": -13, "ε2": 19}, "interband_ε2": {"0.5 eV": 50, "0.75 eV": 80, "1 eV": 79, "1.25 eV": 66, "1.5 eV": 42, "2 eV": 18, "3 eV": 9.0, "5 eV": 9.2}, "plasmonic_quality_−ε1/ε2_at_633_nm": 0.7, "colour_CIELAB": {"L*": 83, "a*": 1, "b*": 11, "C*": 11}, "sunlight_absorbed_by_an_opaque_piece_percent": 35, "daylight_through_a_10_nm_film_percent": 27, "width_of_hyperbolic_range_eV": 0.0, "absorption_of_a_small_sphere_in_water_um2_per_um3": {"400 to 700 nm": 21, "700 to 1350 nm": 2.8}, "mean_interband_ε2_from_800_to_2500_nm": 67}, "structure": {"cell": {"a": 3.738, "c": 7.474}, "sites": [["Ni", "1a", 0, 0, 0], ["Ni", "1b", 0, 0, 0.5], ["Ni", "4i", 0, 0.5, 0.2449], ["In", "1c", 0.5, 0.5, 0], ["Bi", "1d", 0.5, 0.5, 0.5]], "relaxed_in": "r²SCAN", "starting_structure": "a guess, made by putting other elements into a known structure and scaling its cell"}, "ground_state": {"method": "r²SCAN", "program": "dft", "energy_above_hull_meV_per_atom": 130, "magnetic_order": "ferromagnetic", "kind_of_order_is_decided_in_this_method": false}, "notes_on_the_results": {"notes": ["The free electrons' plasma energy is 2.16 eV (2.2 across c and 2.1 along c). The mean ε₁ first rises through zero at 0.21 eV, but with an ε₂ of 68 that is too damped to count as a plasmon. The lowest zero that is sharp, or has little loss, is the plasmon at 15.80 eV.", "Up to 8 eV, the mean ε₂ of the transitions between bands has a local peak of 93 at 0.9 eV. It is already over 1 at 0.3 eV, the lowest energy that is looked at, so no onset is given. A clear window, in which it stays under 1 just above the plasmon, is looked for only where the plasmon lies under 5 eV.", "The absorption of a small sphere of it in water has no strong, clear peak between 0.5 and 5 eV, but rises to 53 μm² per μm³ by 5 eV. The sphere's plasmon needs ε₁ near −3.5 and a small ε₂.", "From 3.60 eV to 3.91 eV, ε₁ is negative for one polarisation and positive for another, and that is the widest of several such stretches. But to count as hyperbolic it has to be larger in size than ε₂ in both, and no such range is 0.05 eV wide. Within that stretch it comes nearest at 3.73 eV, where ε is −1.0 + 10i across c and 1.1 + 11i along c.", "The remaining notes are on the crystal's structure and ground state.", "The magnetic order is undecided, since the lowest states are too close to rank with confidence. DFT often gives a metal weak moments that the real one lacks, so this one's may not be real."]}, "run_times": {"this_property": ["r²SCAN single point with independent-particle optics (8 atoms, 968 k-points, 484-point k-mesh for the optics, 134 bands, k·p interpolation between the k-points, spin-polarised): 2.6 min on 4 vCPUs (AMD EPYC)."]}}